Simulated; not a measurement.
{"material": "amorphous SiO₂/largely crystalline HfO₂ with an oxide layer of 50% Hg and 50% Sc", "family": "dipole layers between amorphous silica and largely crystalline hafnia", "design": {"dopant": "Sc", "codopant": "Hg", "share": 50}, "added_cations_1e14_per_cm2": {"Hg": 3.63, "Sc": 3.63}, "method": "Learned potentials made this structure. NEP89 quenched the two films, and PET-MAD relaxed them, and then, with every mass set to 25 u, melted the middle of the stack at 5000 K, held it at 3200 K for 4.5 ps, cooled it to 1400 K in 9 ps and then to 100 K, and relaxed it. r²SCAN at 500 eV (PAW, Γ point, dipole correction) then relaxed it for up to 12 steps, towards 0.12 eV/Å. Atoms tagged 0 stayed where the potentials put them, and those tagged 2 moved as one body. The undoped stacks' and crystalline oxides' values were calculated beforehand in the DFT code, with the same PAW files. A threshold shift is the vacuum step of a blank, which is the same stack with a layer of HfO₂, less this stack's.", "check_against_measurements": "This method missed its check: for six elements, differences between mean shifts were 0.32 V off, where 0.25 was allowed and predicting no change gives 0.44. That supports a large change's direction, and not its size. The other quantities are unchecked. No measured shift was compared for Hg. Measured with Sc alone, in other stacks: −0.05 V for a whole film of its oxide, with fixed charge taken out (Adachi et al., ECS Transactions 11(4), 157, 2007).", "limits": "There is no silicon channel, gate metal or fixed charge, and the layer was put at the interface by hand. The potentials have no explicit long-range electrostatics. PET-MAD's energies favour large dipoles more than r²SCAN's do, so it probably exaggerates differences between layers. The slab's free faces can set its gap. The melt's height is fixed by an assumed volume for each oxide, which the added thickness mostly repeats.", "note": "This is one small glass. Its step scatters from glass to glass by 0.6 to 1.2 V, depending on the layer, so only the mean of many is a prediction. A state's shares are as the DFT code divides it among the atoms, and another division would give other shares.", "zero_of_the_shifts": "The blank only adds HfO₂ to HfO₂, which should shift nothing, yet its vacuum step lies 0.26 ± 0.05 V from that of the stack with no layer, for an unknown cause. So the zero of these shifts is unsure by about that much, and those from the blank were mostly more negative than the measured ones.", "r2SCAN": {"vacuum_step_hafnia_less_silica_eV": -1.543, "slab_gap_eV": 1.231, "highest_filled_state_shares": {"O": 0.94, "Si": 0.02, "Hf": 0.0, "Hg": 0.02, "Sc": 0.02}, "lowest_empty_state_shares": {"O": 0.47, "Si": 0.02, "Hf": 0.01, "Hg": 0.5, "Sc": 0.01}, "threshold_shift_V": 0.795, "largest_force_left_eV_per_angstrom": 0.316, "dopants": {"Hg": {"effective_coordination_number": 2.22, "oxygen_bond_angstrom": 2.228, "share_of_its_oxygens_on_Si": 0.78, "share_of_its_oxygens_on_Hf": 0.44}, "Sc": {"effective_coordination_number": 4.38, "oxygen_bond_angstrom": 2.047, "share_of_its_oxygens_on_Si": 0.62, "share_of_its_oxygens_on_Hf": 0.5}}, "Si_O_Si_bridges": 39, "oxygens_on_one_Si": 18, "O_O_bonds": 1}, "structure_from_the_learned_potentials": {"cell_angstrom": [10.5, 10.5, 29.0], "elements": "O Si Si O Si Si O O O O O O O O Si Si O Si O O Si O Si O O O O O O O O O Si Si Si Si O Si O O O O O O O O O Si Si Si O O Si O Si Si Si O O Si O Si O O O O O O O O Si O O O O Hf O Hf Hf O O Hf O O Hf O O O O O O O O O Hf O O O O Hf Hf O Hf Hf Hf O O Hf O Hf O O Hf Hf Hf O Hf O Hf Hf O Hf O O O O O O O O O O O O Hf O O Hf O O Hf Hf O O O O O Hg O Hg O O Sc O O O Sc Sc Hg Sc O Hg", "tags": "001111010100100111101010100001111000001110011111100001000101111000001001212112212111211222221112121212211222212222211212111111122121111222211212111111111111111111", "positions_angstrom": [[3.792, 8.636, 7.768], [7.759, 6.128, 6.035], [9.86, 1.099, 9.552], [2.905, 6.136, 15.089], [0.049, 8.68, 9.06], [1.079, 7.742, 11.814], [2.529, 9.743, 5.838], [4.106, 5.438, 9.989], [0.84, 8.974, 7.642], [9.602, 7.374, 9.025], [9.82, 1.981, 8.17], [0.315, 0.647, 6.15], [1.043, 8.35, 10.312], [5.934, 2.507, 5.744], [5.158, 8.145, 8.509], [6.917, 5.944, 14.848], [0.362, 3.71, 11.907], [3.152, 1.337, 9.194], [4.356, 3.079, 16.123], [5.305, 6.587, 8.126], [2.146, 9.812, 13.842], [7.894, 6.068, 7.646], [1.219, 4.823, 12.742], [7.062, 10.428, 5.698], [6.528, 3.403, 9.461], [6.581, 5.103, 5.586], [7.075, 1.338, 7.896], [5.059, 8.904, 5.461], [7.426, 7.683, 5.626], [5.137, 8.002, 10.14], [1.581, 6.175, 11.882], [6.21, 1.208, 10.594], [7.305, 4.372, 10.516], [0.003, 4.905, 6.173], [1.467, 10.311, 6.923], [2.9, 5.617, 5.968], [6.392, 8.9, 7.766], [5.436, 4.038, 6.052], [6.977, 2.363, 16.165], [0.369, 5.328, 14.069], [7.46, 3.381, 11.814], [0.161, 3.307, 6.02], [8.515, 2.015, 5.847], [6.48, 5.717, 10.903], [2.207, 8.646, 12.624], [0.607, 1.211, 10.531], [2.776, 2.784, 9.795], [7.505, 1.742, 11.523], [6.073, 1.868, 9.074], [7.073, 1.446, 6.278], [10.377, 5.223, 7.772], [4.625, 1.343, 8.476], [3.629, 8.592, 6.132], [8.692, 4.944, 9.868], [6.535, 8.962, 6.127], [9.963, 1.967, 6.55], [4.356, 5.309, 8.391], [2.305, 0.892, 13.392], [9.2, 5.596, 5.452], [5.776, 2.978, 15.23], [3.211, 0.442, 10.58], [5.042, 6.462, 10.871], [9.64, 10.002, 9.254], [1.372, 5.433, 5.5], [4.016, 4.548, 5.38], [2.956, 5.472, 7.593], [5.168, 4.098, 7.667], [2.117, 0.875, 7.997], [6.269, 4.477, 14.817], [3.246, 7.139, 5.56], [9.157, 5.873, 8.625], [7.768, 0.888, 12.839], [4.223, 7.512, 23.62], [1.459, 3.16, 15.801], [0.725, 10.327, 23.575], [6.115, 10.276, 19.3], [4.246, 9.638, 19.869], [0.725, 3.707, 22.085], [4.225, 8.958, 22.098], [4.466, 6.757, 12.32], [5.977, 5.122, 21.603], [2.332, 5.448, 19.506], [7.929, 6.205, 13.608], [6.414, 9.294, 17.614], [4.224, 3.706, 22.087], [7.93, 6.303, 16.084], [3.461, 9.266, 14.649], [5.976, 10.372, 21.613], [0.724, 5.072, 23.56], [7.722, 10.326, 23.574], [7.727, 5.073, 23.56], [2.475, 5.12, 21.604], [7.701, 4.054, 19.88], [2.707, 1.566, 18.227], [2.322, 10.292, 19.357], [7.722, 2.268, 23.616], [9.452, 9.082, 17.806], [7.722, 7.513, 23.618], [2.475, 4.393, 17.825], [5.973, 6.368, 23.19], [7.868, 8.049, 17.202], [4.222, 2.266, 23.618], [0.725, 8.96, 22.1], [0.778, 2.299, 17.622], [7.42, 2.753, 18.113], [2.475, 2.592, 21.802], [9.475, 7.846, 21.808], [7.724, 8.959, 22.098], [9.473, 10.372, 21.618], [5.709, 5.41, 19.55], [5.973, 7.845, 21.807], [2.474, 10.373, 21.615], [9.474, 6.367, 23.19], [9.473, 1.125, 23.199], [2.474, 6.368, 23.19], [0.733, 9.148, 20.055], [9.648, 4.932, 19.432], [0.724, 2.268, 23.614], [9.523, 10.229, 19.495], [5.974, 1.121, 23.196], [2.187, 9.24, 17.752], [9.534, 7.139, 14.364], [5.065, 2.204, 14.008], [8.036, 1.066, 18.971], [0.808, 3.905, 20.009], [9.499, 3.485, 17.93], [0.119, 0.744, 16.708], [9.473, 2.593, 21.804], [4.228, 10.324, 23.572], [8.492, 6.639, 18.764], [4.225, 5.072, 23.56], [4.081, 6.468, 19.382], [0.607, 6.231, 18.949], [5.593, 1.663, 18.652], [3.974, 7.392, 14.128], [9.475, 5.12, 21.602], [5.972, 2.593, 21.803], [7.723, 3.708, 22.085], [2.475, 7.846, 21.808], [4.153, 3.925, 19.973], [4.106, 2.993, 18.121], [2.474, 1.123, 23.197], [7.732, 9.221, 20.043], [0.724, 7.513, 23.619], [0.516, 1.086, 19.316], [2.518, 3.85, 13.088], [5.73, 7.071, 14.941], [9.213, 0.489, 14.9], [8.371, 8.79, 15.133], [6.606, 9.417, 13.553], [5.879, 4.2, 17.988], [0.799, 9.52, 14.664], [3.062, 2.546, 14.512], [8.626, 1.664, 10.383], [7.047, 6.775, 18.766], [0.225, 7.065, 16.031], [1.422, 5.315, 15.96], [1.939, 2.186, 11.474], [4.742, 10.127, 11.846], [0.661, 9.062, 16.643], [10.188, 7.82, 12.622], [9.808, 2.619, 13.536]]}, "structure_after_r2SCAN": {"cell_angstrom": [10.5, 10.5, 29.0], "elements": "O Si Si O Si Si O O O O O O O O Si Si O Si O O Si O Si O O O O O O O O O Si Si Si Si O Si O O O O O O O O O Si Si Si O O Si O Si Si Si O O Si O Si O O O O O O O O Si O O O O Hf O Hf Hf O O Hf O O Hf O O O O O O O O O Hf O O O O Hf Hf O Hf Hf Hf O O Hf O Hf O O Hf Hf Hf O Hf O Hf Hf O Hf O O O O O O O O O O O O Hf O O Hf O O Hf Hf O O O O O Hg O Hg O O Sc O O O Sc Sc Hg Sc O Hg", "tags": "001111010100100111101010100001111000001110011111100001000101111000001001212112212111211222221112121212211222212222211212111111122121111222211212111111111111111111", "positions_angstrom": [[3.792, 8.636, 7.768], [7.759, 6.128, 6.035], [9.835, 1.074, 9.514], [2.677, 6.33, 14.837], [-0.007, 8.715, 9.007], [0.999, 7.894, 11.685], [2.529, 9.743, 5.838], [4.071, 5.457, 9.987], [0.84, 8.974, 7.642], [9.614, 7.362, 9.059], [9.82, 1.981, 8.17], [0.315, 0.647, 6.15], [1.051, 8.535, 10.222], [5.934, 2.507, 5.744], [5.158, 8.145, 8.509], [6.684, 6.121, 14.639], [0.265, 3.852, 11.614], [3.138, 1.387, 9.151], [4.036, 3.336, 15.795], [5.305, 6.587, 8.126], [1.936, 10.0, 13.725], [7.894, 6.068, 7.646], [1.128, 4.965, 12.437], [7.062, 10.428, 5.698], [6.497, 3.4, 9.496], [6.581, 5.103, 5.586], [7.075, 1.338, 7.896], [5.059, 8.904, 5.461], [7.426, 7.683, 5.626], [5.109, 8.024, 10.134], [1.516, 6.341, 11.681], [6.258, 1.215, 10.606], [7.249, 4.446, 10.477], [0.003, 4.905, 6.173], [1.467, 10.311, 6.923], [2.9, 5.617, 5.968], [6.392, 8.9, 7.766], [5.436, 4.038, 6.052], [6.682, 2.626, 15.832], [0.119, 5.439, 13.717], [7.455, 3.449, 11.817], [0.161, 3.307, 6.02], [8.515, 2.015, 5.847], [6.417, 5.753, 10.888], [2.087, 8.752, 12.587], [0.598, 1.141, 10.461], [2.724, 2.853, 9.668], [7.524, 1.799, 11.488], [6.068, 1.863, 9.064], [7.073, 1.446, 6.278], [10.377, 5.223, 7.772], [4.625, 1.343, 8.476], [3.629, 8.592, 6.132], [8.66, 4.963, 9.875], [6.535, 8.962, 6.127], [9.963, 1.967, 6.55], [4.356, 5.309, 8.391], [2.115, 1.054, 13.219], [9.2, 5.596, 5.452], [5.464, 3.206, 14.914], [3.174, 0.561, 10.566], [4.974, 6.508, 10.867], [9.523, 10.002, 9.187], [1.372, 5.433, 5.5], [4.016, 4.548, 5.38], [2.956, 5.472, 7.593], [5.168, 4.098, 7.667], [2.117, 0.875, 7.997], [5.95, 4.704, 14.494], [3.246, 7.139, 5.56], [9.157, 5.873, 8.625], [7.815, 1.057, 12.895], [3.776, 7.831, 23.222], [1.036, 3.371, 15.404], [0.279, 10.646, 23.177], [5.674, 10.546, 18.898], [3.804, 9.932, 19.464], [0.278, 4.026, 21.687], [3.779, 9.277, 21.7], [4.394, 6.827, 12.313], [5.531, 5.441, 21.205], [1.906, 5.733, 19.131], [7.677, 6.33, 13.361], [6.008, 9.583, 17.204], [3.778, 4.025, 21.689], [7.752, 6.417, 15.834], [3.193, 9.484, 14.618], [5.53, 10.691, 21.215], [0.278, 5.391, 23.162], [7.276, 10.645, 23.176], [7.28, 5.392, 23.162], [2.029, 5.44, 21.206], [7.274, 4.374, 19.495], [2.282, 1.881, 17.884], [1.885, 10.591, 18.968], [7.276, 2.587, 23.218], [9.006, 9.355, 17.406], [7.276, 7.832, 23.22], [1.952, 4.59, 17.443], [5.527, 6.687, 22.792], [7.432, 8.289, 16.826], [3.776, 2.585, 23.22], [0.278, 9.279, 21.702], [0.389, 2.732, 17.354], [7.042, 3.055, 17.801], [2.029, 2.911, 21.404], [9.028, 8.164, 21.41], [7.278, 9.278, 21.701], [9.027, 10.691, 21.22], [5.273, 5.711, 19.158], [5.527, 8.164, 21.409], [2.027, 10.692, 21.217], [9.027, 6.686, 22.792], [9.026, 1.444, 22.801], [2.028, 6.687, 22.792], [0.288, 9.463, 19.65], [9.209, 5.276, 19.065], [0.278, 2.588, 23.216], [9.053, 10.482, 19.11], [5.528, 1.44, 22.799], [1.758, 9.579, 17.348], [9.261, 7.345, 14.081], [4.798, 2.382, 13.711], [7.594, 1.358, 18.638], [0.359, 4.167, 19.57], [9.075, 3.835, 17.56], [-0.482, 1.197, 16.285], [9.027, 2.912, 21.406], [3.782, 10.643, 23.174], [8.059, 6.999, 18.47], [3.779, 5.391, 23.162], [3.636, 6.73, 18.88], [0.196, 6.55, 18.611], [5.175, 1.946, 18.276], [3.787, 7.64, 14.019], [9.029, 5.44, 21.204], [5.526, 2.912, 21.406], [7.277, 4.027, 21.687], [2.029, 8.166, 21.41], [3.698, 4.237, 19.573], [3.732, 3.246, 17.784], [2.028, 1.442, 22.8], [7.278, 9.491, 19.638], [0.278, 7.832, 23.221], [0.039, 1.347, 18.801], [2.386, 4.015, 12.859], [5.562, 7.296, 14.889], [9.015, 1.127, 14.564], [8.147, 8.915, 14.827], [6.448, 9.459, 13.456], [5.475, 4.482, 17.622], [0.49, 9.832, 14.402], [2.785, 2.696, 14.284], [8.672, 1.717, 10.414], [6.606, 7.06, 18.376], [0.002, 7.257, 15.668], [1.16, 5.526, 15.661], [1.828, 2.298, 11.322], [4.619, 10.23, 11.816], [0.227, 9.248, 16.309], [10.056, 7.96, 12.391], [9.25, 3.627, 13.322]]}, "run_times": ["melt and quench of 2 cells with the learned potential PET-MAD, 64 runs (162 atoms): 2,800 to 8,957 s each on 4 vCPUs (AMD EPYC, Intel Xeon).", "r²SCAN relaxation, 122 runs (162 atoms): 133 to 1,452 s each on 16 vCPUs (AMD EPYC, Intel Xeon).", "HSE06 single point, 2 runs (162 atoms): 422 to 810 s each on 16 vCPUs (AMD EPYC, Intel Xeon)."]}